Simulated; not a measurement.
{"formula": "Ni2Ga3", "space_group": "P-3m1", "property": "relaxed structure and formation energy", "method": {"name": "r²SCAN", "program": "dft", "known_error": "On alloys and other crystals with few anions or none in our tests, it missed measured formation enthalpies by 0.05 eV per atom and volumes by 1.5% on average."}, "notes": ["A learned potential took the relaxation's first steps, and DFT finished it. No distortion of lower symmetry was looked for, except any that an order of spins or orbitals brings, so the crystal may be unstable against one.", "The hull is built from a list of measured and predicted phases of these elements, in the same method. Most of those were relaxed by a learned potential and then loosely by DFT, which in a few left the potential's cell as it was.", "In our tests the cohesive energies of 22 transition metals missed by 0.4 eV per atom on average, and a compound carries its elements' errors in proportion.", "The states at the Fermi level are averaged over about 0.1 eV.", "A label such as Ga1 counts that element's sites, in the structure's order.", "The formation energy is relative to ferromagnetic fcc Ni and α-Ga.", "Our list of phases has no other structure of this formula, so none was compared."], "structure": {"cell": {"a": 4.024, "c": 4.846}, "sites": [["Ni", "2d", "1/3", "2/3", 0.1419], ["Ga", "1a", 0, 0, 0], ["Ga", "2d", "1/3", "2/3", 0.6406]], "relaxed_in": "r²SCAN", "before_relaxation": {"source": "a measured one from the Crystallography Open Database", "space_group": "P-3m1", "cell": {"a": 4.05, "c": 4.89}, "sites": [["Ni", "2d", "1/3", "2/3", 0.138], ["Ga", "1a", 0, 0, 0], ["Ga", "2d", "1/3", "2/3", 0.625]]}}, "values": {"formation_energy_eV_per_atom": -0.426, "energy_above_hull_meV_per_atom": 0, "cohesive_energy_eV_per_atom": 3.99, "band_gap_eV": 0.0, "states_at_fermi_level_per_eV_per_atom": 0.26, "unenhanced_sommerfeld_coefficient_mJ_per_K2_per_mol_of_atoms": 0.61, "density_g_per_cm3": 7.98, "volume_Å3_per_atom": 13.59, "magnetic_order": "none", "dimensions_of_bonding": 3, "is_polar": false, "nearest_neighbours_Å": {"Ni–Ga": 2.42}, "neighbours": {"Ni": "8 Ga (4 at 2.42, 1 at 2.43 and 3 at 2.55 Å) and 3 Ni at 2.70 Å", "Ga1": "6 Ni at 2.42 Å and 6 Ga at 2.90 Å", "Ga2": "5 Ni (1 at 2.42, 1 at 2.43 and 3 at 2.55 Å) and 6 Ga (3 at 2.69 and 3 at 2.90 Å)"}, "lowest_mixture_of_other_formulas": [{"formula": "Ni3Ga4", "space_group": "Ia-3d", "share_of_atoms": 0.7, "formation_energy_eV_per_atom": -0.406, "structure_is_from": "the Materials Project"}, {"formula": "NiGa2", "space_group": "I4/mmm", "share_of_atoms": 0.3, "formation_energy_eV_per_atom": -0.337, "structure_is_from": "Alexandria"}], "energy_above_that_mixture_meV_per_atom": -41}, "measured": ["Measured at an unlisted temperature: a = 4.050 Å and c = 4.890 Å (Zeitschrift für Naturforschung A 2, 177, 1947; COD 7221118). Cells that old were often given in kX units, and so may be 0.2% too short. The relaxed volume is 2.2% smaller. In the measured cell, the relaxed fractional coordinates put every atom within 0.08 Å of its measured place.", "Measured: volume 13.89 Å³/atom (diffraction)."], "notes_on_the_results": {"notes": ["The relaxed crystal is itself among the listed phases, one from the Materials Project, and the Materials Project or the COD lists a sample in its space group.", "No lower state came from starting with parallel spins."]}, "run_times": {"relaxation_and_ground_state": ["r²SCAN single point, 5 runs (5 atoms): from 6 s (486 k-points, light settings) to 17 s (144 k-points, spin-polarised) on 4 vCPUs (AMD EPYC), summing to 50 s.", "r²SCAN relaxation (5 atoms, 486 k-points, 5 steps): 32 s on 4 vCPUs (AMD EPYC).", "r²SCAN single point with band energies (5 atoms, 800 k-points, bands at 376 k-points): 13 s on 4 vCPUs (AMD EPYC).", "Together these used 6.3 vCPU-minutes."]}}